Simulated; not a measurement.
{"formula": "Na3ScCr2O6", "space_group": "C2/m", "property": "relaxed structure and formation energy", "method": {"name": "r²SCAN+U (U = 1 eV on Cr)", "program": "dft", "known_error": "On oxides and halides with a U in our tests, it missed measured formation enthalpies by 0.03 eV per atom and volumes by 1% on average. Its competing phases and elements may have used any of our builds. Put on one zero, their energies agreed within 0.13 meV per atom in nine of ten, but about one magnetic run in fifty ended in another state."}, "notes": ["A learned potential took the relaxation's first steps, and DFT finished it. No distortion of lower symmetry was looked for, except any that an order of spins or orbitals brings, so the crystal may be unstable against one.", "The hull is built from a list of measured and predicted phases of these elements, in the same method. Most of those were relaxed by a learned potential and then loosely by DFT, which in a few left the potential's cell as it was.", "The energies of the metals with a U, and of O₂, F₂ and Cl₂, each have a shift that is fitted to measured formation enthalpies.", "A label such as Na1 counts that element's sites, in the structure's order.", "The formation energy is relative to bcc Na, hcp Sc (ferromagnetic in r²SCAN, unlike the real metal; the moments lower that metal by about 40 meV per Sc atom), Cr's fitted energy and O₂'s fitted energy.", "Our list of phases has no other structure of this formula, so none was compared.", "In our tests on oxides, the gap in r²SCAN with a U missed measured ones by 0.5 eV on average, and was about as often too wide as too narrow.", "r²SCAN+U can choose the wrong magnetic order, or give one to a crystal that really has none."], "values": {"formation_energy_eV_per_atom": -2.563, "energy_above_hull_meV_per_atom": 15, "band_gap_eV": 3.62, "gap_is_direct": false, "least_direct_gap_eV": 3.71, "density_g_per_cm3": 4.08, "volume_Å3_per_atom": 10.64, "magnetic_order": "antiferromagnetic", "kind_of_order_is_decided_in_this_method": true, "net_moment_μB_per_formula_unit": 0.0, "dimensions_of_bonding": 3, "is_polar": false, "nearest_neighbours_Å": {"Cr–O": 2.03, "Sc–O": 2.1, "Na–O": 2.32}, "neighbours": {"Na1": "6 O (2 at 2.32 and 4 at 2.39 Å) [NaO₆ octahedron, angles 78 to 102°]", "Na2": "6 O (2 at 2.32, 2 at 2.39 and 2 at 2.40 Å) [NaO₆ octahedron, angles 78 to 103°]", "Sc": "6 O (4 at 2.10 and 2 at 2.11 Å) [ScO₆ octahedron, angles 84 to 96°]", "Cr": "6 O at 2.03 Å [CrO₆ octahedron, angles 83 to 95°]", "O1": "2 Cr at 2.03 Å, 1 Sc at 2.11 Å and 3 Na (1 at 2.32 and 2 at 2.40 Å)", "O2": "2 Cr at 2.03 Å, 1 Sc at 2.10 Å and 3 Na (1 at 2.32 and 2 at 2.39 Å)"}, "shortest_distances_of_other_pairs_Å": {"Na–Na": 3.01, "Cr–Cr": 3.03, "Sc–Cr": 3.03, "Na–Cr": 3.19, "Na–Sc": 3.2}, "lowest_mixture_of_other_formulas": [{"formula": "NaCrO2", "space_group": "R-3m", "share_of_atoms": 0.667, "formation_energy_eV_per_atom": -2.273, "structure_is_from": "the Materials Project"}, {"formula": "NaScO2", "space_group": "R-3m", "share_of_atoms": 0.333, "formation_energy_eV_per_atom": -3.188, "structure_is_from": "the Materials Project"}], "energy_above_that_mixture_meV_per_atom": 15}, "structure": {"cell": {"a": 5.249, "b": 9.092, "c": 5.628, "beta": 108.1}, "sites": [["Na", "2a", 0, 0, 0], ["Na", "4g", 0, 0.3316, 0], ["Sc", "2d", 0, 0.5, 0.5], ["Cr", "4h", 0, 0.1666, 0.5], ["O", "4i", 0.2231, 0, 0.7024], ["O", "8j", 0.2392, 0.3279, 0.7012]], "relaxed_in": "r²SCAN+U (U = 1 eV on Cr)", "before_relaxation": {"source": "a calculated one from the Alexandria database", "space_group": "C2/m", "cell": {"a": 5.341, "b": 9.248, "c": 5.709, "beta": 108.14}, "sites": [["Na", "2a", 0, 0, 0], ["Na", "4g", 0, 0.3312, 0], ["Sc", "2d", 0, 0.5, 0.5], ["Cr", "4h", 0, 0.1667, 0.5], ["O", "4i", 0.2242, 0, 0.7013], ["O", "8j", 0.2381, 0.3286, 0.7002]]}}, "notes_on_the_results": {"notes": ["Through its 6 O, each Na shares edges with 6 Na, 2 Sc and 4 Cr, and corners with 2 Sc and 4 Cr. Through its 6 O, Sc shares edges with 6 Na and 6 Cr, and corners with 6 Na. Through its 6 O, Cr shares edges with 6 Na, 3 Sc and 3 Cr, and corners with 6 Na.", "Occupations of the d shells' natural orbitals, out of 1 for each spin, with U = 1 eV on Cr: Cr, majority 0.99, 0.98 × 2, 0.31 × 2 and minority 0.24 × 2, 0.09 × 3.", "The band gap is indirect, from the zone-boundary point k = (0, 1, 0) to a point near k = (0.71, 0, −0.25). The least direct gap lies at a point near k = (0.27, 0.76, 0.24). Here k is in the reciprocal axes of the conventional cell."]}, "run_times": {"relaxation_and_ground_state": ["The learned potential PET-OMat, first guess at the structure, which DFT may not use (12 atoms): 9 s on 4 vCPUs (AMD EPYC).", "r²SCAN+U single point, 12 runs: from 12 s (12 atoms, 48 k-points, spin-polarised, light settings) to 37 s (24 atoms, 30 k-points, spin-polarised, light settings) on 4 vCPUs (Intel Xeon), summing to 4.3 min.", "r²SCAN+U single point, 6 runs (spin-polarised): from 6 s to 26 s (both of those: 12 atoms, 288 k-points) on 16 vCPUs, summing to 81 s.", "r²SCAN+U relaxation, 2 runs (12 atoms, spin-polarised, 5 steps): 12 s (84 k-points) and 19 s (80 k-points) on 16 vCPUs (Intel Xeon).", "r²SCAN+U single point with band energies, 3 runs (12 atoms, 288 k-points, spin-polarised): from 19 s (bands at 27 k-points) to 36 s (bands at 151 k-points) on 16 vCPUs (Intel Xeon), summing to 85 s.", "Together these used 71 vCPU-minutes."]}}